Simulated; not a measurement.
{"formula": "Ti6MnFe5", "space_group": "Cmmm", "property": "optical response and colour of a metal", "method": {"name": "r²SCAN", "program": "dft", "known_error": "In our tests on 21 metals, its reflectance near 633 nm missed the measured one by 4 percentage points in the median, but by 19 to 28 in copper, TiN and AuAl₂, and in an earlier test by 38 in VN."}, "notes": ["The spectrum is that of independent particles, without local fields or spin–orbit coupling. The free electrons' damping isn't calculated, but taken as 0.1 eV. The transitions between bands are smeared by 0.1 eV, and their lifetimes, which would smooth peaks and dips, are left out.", "A reflectance is a flat surface's at normal incidence, and the colour is that of its mirror reflection in daylight. They and ε are means over polarisations. The film is free-standing and has that mean ε, and the sunlight is AM1.5G. The sphere is far smaller than the wavelength, and a value for a range is a mean over photon energy.", "The lowest plasmon is taken as the first energy at which ε₁ rises through zero with an ε₂ under 2, or under 5 if that zero is sharp. The strongest peak of energy loss can lie far higher. Over 8 eV ε₁ often grazes zero, so the plasmon can be many eV wide, and another zero could have counted. Its energy hasn't been tested against measurement."], "structure": {"cell": {"a": 4.158, "b": 12.472, "c": 5.882}, "sites": [["Ti", "4k", 0, 0, 0.2485], ["Ti", "8n", 0, 0.334, 0.2492], ["Mn", "2b", 0.5, 0, 0], ["Fe", "2c", 0.5, 0, 0.5], ["Fe", "4i", 0, 0.1676, 0], ["Fe", "4j", 0, 0.1669, 0.5]], "relaxed_in": "r²SCAN", "starting_structure": "a calculated one from the Alexandria database"}, "values": {"unscreened_plasma_energy_of_free_electrons_eV": 4.26, "least_unscreened_plasma_energy_over_polarisations_eV": 4.11, "polarisation_of_plasmon_and_onset": "none, as they are those of the mean ε", "lowest_plasmon_eV": 10.34, "interband_onset_eV": null, "reflectance_percent": {"450 nm": 62, "550 nm": 60, "633 nm": 60, "650 nm": 59}, "permittivity_at_633_nm": {"ε1": 25, "ε2": 39}, "interband_ε2": {"0.5 eV": 8.2, "0.75 eV": 5.0, "1 eV": 11, "1.25 eV": 18, "1.5 eV": 22, "2 eV": 40, "3 eV": 30, "5 eV": 10}, "colour_CIELAB": {"L*": 82, "a*": 0, "b*": -1, "C*": 1}, "sunlight_absorbed_by_an_opaque_piece_percent": 44, "daylight_through_a_10_nm_film_percent": 10, "width_of_hyperbolic_range_eV": 0.0, "absorption_of_a_small_sphere_in_water_um2_per_um3": {"400 to 700 nm": 6.5, "700 to 1350 nm": 2.2}, "mean_interband_ε2_from_800_to_2500_nm": 13}, "ground_state": {"method": "r²SCAN", "program": "dft", "energy_above_hull_meV_per_atom": 0, "magnetic_order": "none"}, "notes_on_the_results": {"notes": ["The free electrons' plasma energy is 4.26 eV (4.3 along a, 4.1 along b and 4.3 along c). The mean ε₁ first rises through zero at 0.73 eV, but with an ε₂ of 9.5 that is too damped to count as a plasmon. The lowest zero that is sharp, or has little loss, is the plasmon at 10.34 eV.", "Up to 8 eV, the mean ε₂ of the transitions between bands has local peaks of 41 at 2.1 eV, 28 at 4.3 eV and 4.1 at 7.3 eV. It is already over 1 at 0.3 eV, the lowest energy that is looked at, so no onset is given. A clear window, in which it stays under 1 just above the plasmon, is looked for only where the plasmon lies under 5 eV.", "Between 0.5 and 5 eV, a small sphere of it in water absorbs with its most prominent peak at 3.80 eV, where its cross-section for each volume is 23 μm² per μm³ and ε is −2.4 + 18i for the polarisation that absorbs most. By 5 eV that cross-section has risen further, to 30. The sphere's plasmon needs ε₁ near −3.5 and a small ε₂.", "From 2.71 eV to 2.89 eV, ε₁ is negative for one polarisation and positive for another. But to count as hyperbolic it has to be larger in size than ε₂ in both, and no such range is 0.05 eV wide. Within that stretch it comes nearest at 2.75 eV, where ε is 0.84 + 34i along a, 0.19 + 34i along b and −0.97 + 35i along c."]}, "run_times": {"this_property": ["r²SCAN single point with independent-particle optics (12 atoms, 384 k-points, 194 bands, k·p interpolation between the k-points): 4.7 min on 4 vCPUs (AMD EPYC)."]}}